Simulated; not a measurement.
{"formula": "Zr6GaSb2", "space_group": "P-62m", "property": "electric field gradients and quadrupole couplings", "method": {"name": "r²SCAN", "program": "dft", "known_error": "In our tests on 74 crystals, 83 quadrupole couplings of various elements lay typically 10% from the measured ones, and within 25% four times in five, though small ones can be far off."}, "notes": ["The gradients are for atoms at rest. Vzz is the tensor's principal value of largest size. A coupling is the size of eQVzz/h, for the isotope's tabulated quadrupole moment Q (Stone, IAEA, INDC(NDS)-0833, 2021). A site's number counts its element's sites in the structure's order.", "Spin–orbit coupling is left out, which can move the gradients at and beside Sb. In our tests it moved some heavy elements' by next to nothing, and Bi's in Bi₂Se₃ by over half."], "caution": "Some of these results are doubtful; see the notes after them.", "structure": {"cell": {"a": 7.634, "c": 3.93}, "sites": [["Zr", "3f", 0.4022, 0, 0], ["Zr", "3g", 0.7555, 0, 0.5], ["Ga", "1a", 0, 0, 0], ["Sb", "2d", "1/3", "2/3", 0.5]], "relaxed_in": "r²SCAN", "starting_structure": "a calculated one from the Alexandria database"}, "values": {"sites": {"Zr1": {"Vzz_1e21_V_per_m2": -6.46, "asymmetry": 0.61, "isotope": "91Zr", "quadrupole_coupling_size_MHz": 27.5, "highest_NQR_line_MHz": 7.76}, "Zr2": {"Vzz_1e21_V_per_m2": -2.2, "asymmetry": 0.65, "isotope": "91Zr", "quadrupole_coupling_size_MHz": 9.35, "highest_NQR_line_MHz": 2.62}, "Ga": {"Vzz_1e21_V_per_m2": -5.98, "asymmetry": 0.0, "isotope": "69Ga", "quadrupole_coupling_size_MHz": 24.7, "highest_NQR_line_MHz": 12.4}, "Sb": {"Vzz_1e21_V_per_m2": 3.32, "asymmetry": 0.0, "Vzz_axis": "along c", "isotope": "121Sb", "quadrupole_coupling_size_MHz": 43.6, "highest_NQR_line_MHz": 13.1}}}, "ground_state": {"method": "r²SCAN", "program": "dft", "energy_above_hull_meV_per_atom": 0, "magnetic_order": "none"}, "notes_on_the_results": {"notes": ["By Löwdin's projections, Sb's p orbital along the axis of Vzz holds 1.24 electrons, and the two across it 1.27 each on average. These counts move charge from anions to cations, so they compare only between sites with like neighbours, and to about 0.03 electron. In our tests an imbalance of under 0.2 electron followed the gradient poorly.", "At Zr1, Zr2 and Ga, a coarser mesh of k-points may change the gradient by up to a quarter, or by 0.04 × 10²¹ V/m² where it is small."]}, "run_times": {"this_property": ["r²SCAN single point with electric field gradients (9 atoms, 2,541 k-points): 24 s on 16 vCPUs (AMD EPYC).", "r²SCAN single point with electric field gradients (9 atoms, 1,296 k-points): 47 s on 4 vCPUs (AMD EPYC).", "r²SCAN single point (9 atoms, 637 k-points): 34 s on 4 vCPUs (AMD EPYC).", "Together these used 12 vCPU-minutes."]}}